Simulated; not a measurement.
{"property": "adsorption energy", "adsorbate": "Si2H6", "adsorbate_name": "disilane", "adsorbate_formula": "H6Si2", "surface": "bare θ-TaN(0001), ending in Ta", "definition": "The energy of the slab with one adsorbate, less those of the relaxed clean slab and the free adsorbate, so that a negative one means binding. It has no zero-point, thermal or spin–orbit term.", "method": "Plane-wave PAW DFT, with a dipole correction and Gaussian smearing of 0.2 eV, extrapolated to none. r²SCAN+rVV10 relaxed the slabs at a cutoff of 570 eV with a shifted 2×2 mesh, and their energies are single points with a shifted 3×3 mesh. rev-vdW-DF2, vdW-DF2 and RPBE each relaxed the lowest structure and its references again, with no search of its own (so a looser form may be lower in it) and with the slab scaled to its own lattice, at 510 eV (570 for vdW-DF2). The free adsorbate is in a box, at Γ with 0.01 eV of smearing. The DFT code's cutoffs are the middle of a smooth edge, and its single points have its search for lower electronic states. The slab's runs have no spin.", "slab": "The slab was cut from the bulk crystal, with 7 atomic layers, and Ta outermost on both sides. The lowest 3 are held at the bulk's places. Its cell has 48 Ta and 36 N, and one adsorbate on one side, which is 1.12 per nm².", "search": "The learned potential PET-MAD with D3 and another learned potential proposed poses from 240 starts and 48 further moves. DFT took a few steps in 3 trials, and went on to relax 2. The search was for the whole molecule, and didn't look for its reactions, whose products may lie much lower. Starts were put in contact, so a barrier may lie between the gas and a structure here.", "known_errors": "Against 5 measured energies of small molecules on RuO₂, IrO₂ and TiN, r²SCAN+rVV10 failed our check. It missed them by 0.47 eV on average (41% of their mean), mostly binding too strongly. The other methods' errors in the energies were 31% in rev-vdW-DF2, 17% in vdW-DF2 and 36% in RPBE. None of those adsorbates had Si. Against the RPA on its own structures, on Cu, Ru, Mo and TiN, r²SCAN+rVV10 bound molecules more strongly by 0.42 eV on average (44%, in 38 cases), and atoms and radicals by 0.45 eV (12%, in 17). rev-vdW-DF2 did so by 21% and 13%. In 70 random cases, two searches that were at least as thorough as this one differed by over 0.05 eV in five (by up to 1.2 eV, or about 50%), and in a sixth only one of them found a minimum with the molecule whole. So a lower structure is missed in a few per cent or more. In 25 cases, 1.3 to 2 times the area moved the energy by 0.02 eV on average (1%), and 0.19 at most. On ten metallic faces two more held layers moved CO's and O's energies by 0.06 eV on average (2%), and by 0.13 at most.", "notes": ["θ-TaN has the structure of WC, and isn't the usual hexagonal phase, ε. Barrier films are mostly cubic or amorphous.", "The energies here count from a higher, metastable form."], "doubts": ["Some of these results are doubtful; see the notes after them."], "adsorption_energy_eV": {"r²SCAN+rVV10": -5.91, "rev-vdW-DF2": -5.23, "vdW-DF2": null, "RPBE": -4.33}, "why_null": {"vdW-DF2": "It didn't keep this form in that functional. It is split into 2 × SiH3 (bonded to the surface's Ta). Within the adsorbate 1 Si–Si bond opened."}, "agreement": "The 3 functionals agree on the sign. They span 1.58 eV, or 27% of r²SCAN+rVV10's value.", "lower_product_from_another_start": {"about": "So in r²SCAN+rVV10 the whole adsorbate is at best metastable. The barrier to this wasn't calculated and may be high, and other products may lie lower.", "binding": "It is split into 2 × SiH3 (bonded to the surface's Ta). Within the adsorbate 1 Si–Si bond opened.", "energy_from_the_same_zero_eV": {"r²SCAN+rVV10": -6.02, "rev-vdW-DF2": -5.33, "vdW-DF2": -3.7, "RPBE": -4.43}}, "in_r²SCAN+rVV10": {"geometry": {"about": "A bond here is a distance within 0.4 Å of the sum of two covalent radii, or 0.3 Å with H.", "binding": "2 of its Si are each bonded to 3 Ta of the surface; 4 of its H are each bonded to 1 Ta of the surface.", "bonds_to_the_surface": {"adsorbate Si (which had bonds to 3 H and 1 Si) to surface Ta (which had 3 N among its neighbours)": {"ang": [2.56, 2.56, 2.57, 2.57, 2.65, 2.65], "bond_index_ICOBI": [0.46, 0.45, 0.55, 0.55, 0.34, 0.34]}, "adsorbate H (which had bonds to 1 Si) to surface Ta (which had 3 N among its neighbours)": {"ang": [1.9, 1.9, 1.91, 1.91], "bond_index_ICOBI": [0.33, 0.33, 0.33, 0.33]}}, "height_of_its_lowest_Si_over_the_outermost_Ta_ang": 1.94, "its_most_changed_bonds_free_and_adsorbed_ang": {"Si–Si": [[2.335, 2.917]], "Si–H": [[1.485, 1.687], [1.485, 1.682], [1.485, 1.677], [1.485, 1.677]]}, "largest_move_in_the_slab_but_for_H_ang": {"Ta": 0.08}, "shortest_distance_to_its_periodic_images_ang": 5.09}, "parts_of_the_energy_eV": {"straining_the_slab": 0.14, "straining_the_adsorbate": 3.62, "between_its_periodic_images_without_the_slab": 0.0, "joining_the_two_in_those_shapes": -9.67}, "rVV10's_term_within_the_whole_eV": -0.49, "bader_charges_e": {"warning": "Some basins in these runs were ill defined or lay off the nuclei, so these charges are less sure than usual.", "net_on_the_adsorbate's_atoms": -1.68, "at_its_closest_bonds_before_and_after": {"adsorbate Si (which had bonds to 3 H and 1 Si)": [2.05, 1.1], "adsorbate H (which had bonds to 1 Si)": [-0.68, -0.64], "surface Ta (which had 3 N among its neighbours)": [0.79, 1.05]}}, "dipole_of_the_free_adsorbate_debye": 0.0, "work_function_clean_and_covered_eV": [5.23, 4.76], "d_band_centre_of_the_clean_site_from_the_fermi_level_eV": {"Ta": 1.42}, "structure": {"about": "In Å, from the slab's nearest atom, with z along the outward normal.", "cell_ang": [[10.15, 0.0, 0.0], [-5.075, 8.79, 0.0], [0.0, 0.0, 30.0]], "adsorbate": ["Si -0.76 -1.48 1.94", "H -0.12 0.08 1.89", "H -2.44 -1.46 1.93", "H -0.68 -1.56 3.42", "Si -0.76 -4.40 1.94", "H -2.44 -4.43 1.93", "H -0.69 -4.33 3.42", "H -0.14 -5.96 1.90"], "nearest_atoms_of_the_slab": ["Ta 0.00 0.00 0.00", "Ta 0.00 -5.89 0.00", "Ta -2.59 -4.45 0.03", "Ta -2.59 -1.45 0.03", "Ta 0.02 -2.95 -0.03", "Ta -2.56 -7.36 -0.01", "Ta -2.56 1.47 -0.01", "Ta -0.01 2.93 -0.02", "Ta -0.01 -8.82 -0.02", "Ta -5.09 -2.94 -0.01", "Ta 2.56 -1.49 -0.01", "Ta 2.56 -4.40 -0.01", "N -1.70 -5.88 -1.47", "N -1.70 -0.02 -1.47", "N -1.70 -2.95 -1.45", "N 0.84 1.45 -1.48", "N 0.85 -1.47 -1.47", "N 0.84 -7.35 -1.48", "N 0.85 -4.43 -1.48", "N -4.25 -4.42 -1.48", "N -4.25 -1.48 -1.48"]}}, "as_the_other_functionals_relaxed_it": {"rev-vdW-DF2": {"lattice_longer_by_percent": 0.3, "bond_from_its_Si_to_Ta_ang": 2.57}, "RPBE": {"lattice_longer_by_percent": 1.2, "bond_from_its_Si_to_Ta_ang": 2.59}}, "orbital_levels_from_the_vacuum_eV": {"about": "An empty level within 1.2 eV of the vacuum is left out.", "r²SCAN+rVV10": {"free_adsorbate": {"highest_filled": -7.5}}}, "notes_on_the_results": {"doubts": ["It counts as whole, but has 1 Si–Si bond stretched by over 18%, and so has gone part of the way to a reaction."]}, "runs_below": "They are those on the slab with its adsorbate, and any that ran out of memory. The references' had like inputs, and are left out with their warnings. The first steps were stopped after six on purpose, which the DFT code can call a failure.", "run_times": ["relaxations with a learned potential, and not DFT (92 atoms): 27 s on one shared H100.", "search for poses with the learned potential PET-MAD-S 1.6.0 and D3 (92 atoms): 762 s on 16 vCPUs (AMD EPYC).", "r²SCAN+rVV10 first steps from several poses in the DFT code (92 atoms): 756 s on 8 vCPUs (AMD EPYC).", "r²SCAN+rVV10 relaxation (92 atoms): 162 s on 8 vCPUs (AMD EPYC).", "run in the DFT code that needed more memory, 2 runs: 762 to 2,323 s each on 8 vCPUs (AMD EPYC, Intel Xeon).", "r²SCAN+rVV10 single point (92 atoms): 611 s on 16 vCPUs (AMD EPYC).", "r²SCAN+rVV10 single point (92 atoms): 2,008 s on 8 vCPUs (Intel Xeon).", "rev-vdW-DF2 relaxation, 2 runs (92 atoms): 123 to 372 s each on 8 vCPUs (AMD EPYC, Intel Xeon).", "rev-vdW-DF2 single point, 2 runs (92 atoms): 167 to 228 s each on 8 vCPUs (AMD EPYC, Intel Xeon).", "vdW-DF2 relaxation, 2 runs (92 atoms): 181 to 748 s each on 8 vCPUs (AMD EPYC, Intel Xeon).", "vdW-DF2 single point, 2 runs (92 atoms): 166 to 386 s each on 8 vCPUs (AMD EPYC, Intel Xeon).", "RPBE relaxation, 2 runs (92 atoms): 142 to 466 s each on 8 vCPUs (AMD EPYC, Intel Xeon).", "RPBE single point, 2 runs (92 atoms): 123 to 160 s each on 8 vCPUs (AMD EPYC)."]}